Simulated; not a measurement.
{"formula": "Ca4SbAsO", "space_group": "I4mm", "property": "surface energy and band edges", "of": {"face": "(1 1 0)", "termination": "half a plane of Ca, with Ca2SbAsO at 1.62 Å beneath it as cut"}, "method": {"name": "r²SCAN on a slab, with HSE06 for the band edges that are marked so", "program": "dft", "known_error": "In our tests on ten faces, ionisation energies were on average 0.4 eV off in HSE06 and 0.8 in r²SCAN, and up to 1.1 and 1.7 too low (MgO), and seven faces' affinities 0.3 and 0.4 eV off on average, and up to 0.9 and 1.2; the surface energy is untested."}, "notes": ["The cut leaves half of one plane on each side, and a face that ends in a whole plane can have very different values.", "The cut breaks 7.6 Ca–As (3.10 to 3.28 Å), 7.6 Ca–Sb (3.27 to 3.32 Å) and 3.8 Ca–O (2.30 Å) bonds per nm², for the two new faces together.", "The slab is bare and stoichiometric. A learned potential (PET-OMat) chose its cut and starting positions, from which r²SCAN relaxed it, with its middle held. A reconstruction may have been missed.", "The remaining notes are on the crystal's structure and ground state.", "The gap in r²SCAN is typically 20 to 30% too narrow, by our tests.", "With spin–orbit coupling a gap in r²SCAN is usually too narrow, so it needn't be nearer the real one than the gap without."], "structure": {"cell": {"a": 4.594, "c": 16.121}, "sites": [["Ca", "2a", 0, 0, 0], ["Ca", "2a", 0, 0, 0.3458], ["Ca", "4b", 0, 0.5, 0.1581], ["Sb", "2a", 0, 0, 0.8026], ["As", "2a", 0, 0, 0.5286], ["O", "2a", 0, 0, 0.1462]], "relaxed_in": "r²SCAN", "starting_structure": "a calculated one, made by putting other elements into a structure from the Materials Project or the Crystallography Open Database and relaxing it with the learned potential PET-OMat", "slab": {"atoms": 42, "thickness_A": 19.5, "surface_cell": {"a": 6.5, "b": 8.69, "gamma": 111.9}}}, "values": {"surface_energy_J_per_m2": 0.77, "ionisation_energy_eV": 2.62, "electron_affinity_eV": 1.12, "ionisation_energy_hse06_eV": 2.78, "electron_affinity_hse06_eV": 0.96, "gap_at_face_eV": 1.5, "tensile_surface_stress_averaged_over_directions_N_per_m": 0.4, "outer_atoms_move_out_from_slab_middle_A": {"Ca": -0.28}}, "ground_state": {"method": "r²SCAN", "program": "dft", "energy_above_hull_meV_per_atom": 1, "magnetic_order": "none"}, "notes_on_the_results": {"notes": ["The values leave out spin–orbit coupling, which takes the crystal's gap from 1.50 to 1.37 eV, and can move both band edges."]}, "run_times": {"this_property": ["The learned potential PET-OMat, first guess at the structure, which DFT may not use (7 atoms): 12 s on 4 vCPUs (AMD EPYC).", "The learned potential PET-OMat, screening and relaxations of candidate slabs, 4 runs (at most 128 atoms): from 38 s (1 face) to 3.5 min (13 faces) on 16 vCPUs, summing to 5.5 min.", "r²SCAN single point, 11 runs: from 13 s (7 atoms, 75 k-points) to 3.7 min (7 atoms, 1,260 k-points) on 4 vCPUs (Intel Xeon), summing to 14 min.", "r²SCAN single point, 16 runs: from 18 s (21 atoms, 144 k-points, cell with vacuum) to 16 min (84 atoms, 48 k-points, cell with vacuum) on 16 vCPUs, summing to 53 min.", "r²SCAN relaxation in a fixed cell, 4 runs (cell with vacuum): from 22 s (28 atoms, 6 k-points, 5 steps) to 3.4 min (84 atoms, 4 k-points, 7 steps) on 16 vCPUs, summing to 5.6 min.", "r²SCAN single point with band energies, 2 runs (cell with vacuum): 2.6 min (42 atoms, 12 k-points, bands at 20 k-points) and 6.5 min (84 atoms, 10 k-points, bands at 18 k-points) on 16 vCPUs (Intel Xeon).", "r²SCAN single point with band energies (7 atoms, 75 k-points, bands at 1 k-point): 9 s on 4 vCPUs (Intel Xeon).", "HSE06 single point with band energies (7 atoms, 75 k-points, bands at 2 k-points): 12 s on 16 vCPUs (AMD EPYC).", "HSE06 single point, 2 runs (cell with vacuum): 73 s (56 atoms, 3 k-points) and 76 s (28 atoms, 4 k-points) on 16 vCPUs.", "Together these used 21 vCPU-hours.", "These runs were for 6 cuts of its faces together."]}}